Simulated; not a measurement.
{"formula": "Mg4Au5Al", "space_group": "P4/mmm", "property": "Mössbauer parameters", "of": {"nucleus": "197Au"}, "method": {"name": "r²SCAN", "program": "dft", "known_error": "Those of linear gold(I) were 11 to 38% too small, and those of square-planar gold(III) up to 1.9 mm/s off, most of all where the measured one is near zero."}, "notes": ["Spin–orbit coupling is left out, which can move the gradients at and beside Au. In our tests it moved some heavy elements' by next to nothing, and Bi's in Bi₂Se₃ by over half.", "The line was fitted to shifts from −1.47 to +2.45 mm/s, so one outside that range may be further off."], "caution": "Some of these results are doubtful; see the notes after them.", "values": {"sites": {"Au1": {"isomer_shift_mm_per_s": null, "quadrupole_splitting_mm_per_s": 0.14}, "Au2": {"isomer_shift_mm_per_s": null, "quadrupole_splitting_mm_per_s": 0.34, "Vzz_1e21_V_per_m2": 3.2, "asymmetry": 0, "Vzz_axis": "along c"}, "Au3": {"isomer_shift_mm_per_s": null, "quadrupole_splitting_mm_per_s": -0.36, "Vzz_1e21_V_per_m2": -3.4, "asymmetry": 0, "Vzz_axis": "along c (towards a neighbouring Au)"}}}, "structure": {"cell": {"a": 3.227, "c": 16.519}, "sites": [["Mg", "2g", 0, 0, 0.1012], ["Mg", "2g", 0, 0, 0.3035], ["Au", "1c", 0.5, 0.5, 0], ["Au", "2h", 0.5, 0.5, 0.2024], ["Au", "2h", 0.5, 0.5, 0.4088], ["Al", "1b", 0, 0, 0.5]], "relaxed_in": "r²SCAN", "starting_structure": "a calculated one from the Alexandria database"}, "ground_state": {"method": "r²SCAN", "program": "dft", "energy_above_hull_meV_per_atom": 25, "magnetic_order": "none"}, "notes_on_the_results": {"notes": ["The parameters are for atoms at rest. Velocities are for the γ ray of 77.3 keV. The splitting has the sign of eQVzz, for the ground level's tabulated quadrupole moment Q of +547 mb (Stone, IAEA, INDC(NDS)-0833, 2021). A site's number counts its element's sites in the structure's order.", "At Au1 the isomer shift comes out as +4.28 mm/s.", "At Au1, a coarser mesh of k-points changes the quadrupole splitting by 0.05 mm/s.", "So its gradient, in 10²¹ V/m², isn't given as a value: Vzz = +1.32 along c and η = 0.", "At Au2 the isomer shift comes out as +4.26 mm/s.", "At Au2, a coarser mesh of k-points changes the quadrupole splitting by 0.02 mm/s.", "At Au3 the isomer shift comes out as +3.85 mm/s.", "At Au3, a coarser mesh of k-points changes the quadrupole splitting by 0.02 mm/s.", "By Löwdin's projections in the DFT code, Au1's d orbitals hold 9.83 electrons, and dxy + dx²−y² − (dxz + dyz)/2 − dz² is 0.00, with z along the axis of Vzz; Au2's d orbitals hold 9.83 electrons, and dxy + dx²−y² − (dxz + dyz)/2 − dz² is 0.00, with z along the axis of Vzz; Au3's d orbitals hold 9.70 electrons, and dxy + dx²−y² − (dxz + dyz)/2 − dz² is −0.02, with z along the axis of Vzz. These counts move charge from anions to cations, so they compare only between sites with like neighbours, and to about 0.03 electron. A positive imbalance makes Vzz more positive, but uneven p orbitals, which aren't counted, often outweigh it.", "The isomer shift is against a source in Pt, from the density at the nucleus by a straight line that is fitted to the measured shifts of 12 sites. It misses those by nearly a fifth of their range, so the shift isn't given as a value."]}, "run_times": {"this_property": ["r²SCAN single point with electric field gradients (10 atoms, 2,352 k-points): 94 s on 4 vCPUs (Intel Xeon).", "r²SCAN single point with electric field gradients on a coarser k-mesh as a check (10 atoms, 1,176 k-points): 2.7 min on 4 vCPUs (Intel Xeon).", "r²SCAN single point (10 atoms, 484 k-points): 21 s on 4 vCPUs (AMD EPYC).", "Together these used 19 vCPU-minutes."]}}